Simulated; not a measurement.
{"formula": "Y4C", "space_group": "P-3m1", "property": "orbital make-up of the electronic states", "method": {"name": "r²SCAN, with Löwdin's projections of the states", "program": "our DFT code", "known_error": "In our tests on 61 crystals, our DFT code and VASP agreed within 0.05 eV on a centre and 1 point on a share nine times in ten, but another choice of orbitals often changes a share by 10 to 60% of itself, and typically moves a centre by 0.1 eV, or by 0.3 for an early metal's d and 0.7 for a metal's p."}, "notes": ["Our DFT code projects the states on free atoms' orbitals, made orthogonal by Löwdin's method, and our own script averages over energy, so counts and shares are approximate.", "A shell's centre is the mean energy of the middle 80% of its filled states, over all its element's atoms, and its marks are the means around their 10% and 90% points. Its count includes its share of the bonds, so a formally empty shell has one too.", "Energies are from the Fermi level, and states are counted down to −17 eV. A shell may have gaps between its marks, so its centre is a mean and needn't be a level. Weight in a distant band can pull a mark far out, and the centre too.", "Densities of states are of both spins, and are converged to about 5%, except beside narrow peaks and in dips. Those at the Fermi level are averaged over about 0.1 eV, so beside a steep edge they take in its tail.", "The rest of the states lies in shells that aren't named, such as most elements' outer s, or in no orbital, as between the atoms. Most metals' empty p shells aren't projected on, so their neighbours' counts and shares take in part of that weight.", "The d shell of Y is wide enough to take in part of the neighbours' states, so its weight in the filled states and at the Fermi level can be too high.", "The remaining notes are on the crystal's structure and ground state.", "r²SCAN can give a metal moments that are too large, or that the real one lacks, and can choose the wrong order."], "caution": "The crystal's structure or ground state is in some doubt; see the notes after the results.", "structure": {"cell": {"a": 3.584, "c": 12.471}, "sites": [["Y", "2d", "1/3", "2/3", 0.1079], ["Y", "2d", "1/3", "2/3", 0.3863], ["C", "1a", 0, 0, 0]], "relaxed_in": "r²SCAN", "starting_structure": "a calculated one from the Alexandria database"}, "values": {"filled_shells": {"Y 4d": {"electrons_per_atom": 1.9, "centre_eV": -1.29, "lower_mark_eV": -4.2, "upper_mark_eV": -0.3}, "C 2p": {"electrons_per_atom": 3.4, "centre_eV": -2.04, "lower_mark_eV": -3.1, "upper_mark_eV": -1.3}}, "states_at_the_fermi_level_per_eV_per_atom": 0.67, "mean_states_per_eV_per_atom_in_ranges_from_the_fermi_level": {"−1.5 to 0 eV": 0.85, "−0.3 to 0 eV": 0.77, "0 to 0.3 eV": 0.79, "0 to 1.5 eV": 0.83}, "shares_at_the_fermi_level_percent": {"Y 4d": 86, "C 2p": 2, "the rest": 12}, "states_at_the_fermi_level_per_eV_per_atom_of_its_element": {"Y 4d": 0.72, "C 2p": 0.053}}, "ground_state": {"method": "r²SCAN", "program": "our DFT code", "energy_above_hull_meV_per_atom": 86, "magnetic_order": "ferromagnetic", "kind_of_order_is_decided_in_this_method": false}, "notes_on_the_results": {"notes": ["Within 1.5 eV of the Fermi level the density of states, per eV and atom and averaged over about 0.1 eV, is highest (1.40) at −0.65 eV. It stays above half of that from −1.03 to −0.43 eV. Within 1.5 eV of the Fermi level it is lowest (0.46) at −0.35 eV.", "The remaining notes are on the crystal's structure and ground state.", "The magnetic order is undecided, since the lowest states are too close to rank with confidence."]}, "run_times": {"this_property": ["Our DFT code, r²SCAN single point with density of states (5 atoms, 363 k-points, 2,646-point k-mesh for the density of states, spin-polarised): 20 s on 16 vCPUs (AMD EPYC)."]}}